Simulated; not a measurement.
{"formula": "C17H14BrFO2S", "space_group": "P-1", "property": "spin–orbit splittings at the band edges", "method": {"name": "r²SCAN with spin–orbit coupling", "program": "dft", "known_error": "In our tests on 11 semiconductors with no atom heavier than tellurium, r²SCAN's split-off energies were typically 5% under the measured ones (in Carrier and Wei, arXiv:cond-mat/0403409), while its gaps are usually too narrow, and its spin splittings have had only one test against measurement (Sakano et al., arXiv:1205.3005)."}, "notes": ["The bands, and so the gap, were made self-consistent with spin–orbit coupling, with no atom moved.", "The crystal has an inversion, which with time reversal keeps every level twofold, so no band's spins are split.", "Coordinates of k are in the reciprocal axes of the conventional cell.", "The remaining notes are on the crystal's structure and ground state.", "In a crystal of molecules, the gap in r²SCAN+rVV10 was typically 35 to 45% narrower than by G₀W₀ in our tests."], "structure": {"cell": {"a": 7.416, "b": 8.271, "c": 12.86, "alpha": 72.12, "beta": 84.38, "gamma": 73.58}, "sites": [["C", "2i", 0.0592, 0.2844, 0.44], ["C", "2i", 0.0671, 0.413, 0.6537], ["C", "2i", 0.089, 0.446, 0.3823], ["C", "2i", 0.111, 0.0652, 0.2202], ["C", "2i", 0.1176, 0.7434, 0.5376], ["C", "2i", 0.1841, 0.0909, 0.1052], ["C", "2i", 0.211, 0.9575, 0.0558], ["C", "2i", 0.2281, 0.2484, 0.0443], ["C", "2i", 0.2469, 0.4373, 0.6328], ["C", "2i", 0.2727, 0.6014, 0.575], ["C", "2i", 0.276, 0.9911, 0.9492], ["C", "2i", 0.2984, 0.2829, 0.9375], ["C", "2i", 0.3189, 0.148, 0.8891], ["C", "2i", 0.3489, 0.4502, 0.8784], ["C", "2i", 0.372, 0.9575, 0.7879], ["C", "2i", 0.3812, 0.1225, 0.7835], ["C", "2i", 0.4113, 0.8592, 0.7065], ["H", "2i", 0.0192, 0.8335, 0.7763], ["H", "2i", 0.0475, 0.2845, 0.6979], ["H", "2i", 0.0868, 0.9351, 0.2538], ["H", "2i", 0.1343, 0.8718, 0.4908], ["H", "2i", 0.1824, 0.8326, 0.0998], ["H", "2i", 0.2108, 0.0769, 0.273], ["H", "2i", 0.2295, 0.4637, 0.3672], ["H", "2i", 0.223, 0.5551, 0.8451], ["H", "2i", 0.2809, 0.8465, 0.6811], ["H", "2i", 0.4136, 0.6181, 0.5599], ["H", "2i", 0.4119, 0.4955, 0.9334], ["H", "2i", 0.4475, 0.4328, 0.8116], ["H", "2i", 0.4796, 0.9275, 0.6343], ["H", "2i", 0.499, 0.2734, 0.2587], ["O", "2i", 0.3081, 0.8761, 0.8875], ["O", "2i", 0.3929, 0.6704, 0.316], ["S", "2i", 0.4558, 0.2565, 0.6628], ["Br", "2i", 0.1847, 0.4306, 0.1134], ["F", "2i", 0.2107, 0.147, 0.478]], "relaxed_in": "r²SCAN+rVV10", "starting_structure": "a measured one from the Crystallography Open Database"}, "values": {"r²SCAN_gap_without_the_coupling_eV": 3.51, "r²SCAN_gap_with_the_coupling_eV": 3.51, "valence_top_at": "zone-boundary point k = (0.5, 0.5, 0.5)", "conduction_bottom_at": "zone-boundary point k = (0.5, 0, 0.5)", "valence_spin_splitting_meV": 0, "valence_spin_splitting_coefficient_α_eV_Å": 0, "conduction_spin_splitting_meV": 0, "conduction_spin_splitting_coefficient_α_eV_Å": 0}, "ground_state": {"method": "r²SCAN+rVV10", "program": "dft", "energy_above_hull_meV_per_atom": 232, "magnetic_order": "none"}, "notes_on_the_results": {"notes": ["Without the coupling, neither edge is a threefold level that lies clear of the other bands, so no split-off energy is given.", "The remaining notes are on the crystal's structure and ground state.", "Its volume ends 5% smaller than in the measured structure from which it began. The calculation leaves out thermal and zero-point expansion."]}, "run_times": {"this_property": ["r²SCAN single point, 2 runs (72 atoms): 7 s (18 k-points) and 48 s (75 k-points) on 16 vCPUs.", "r²SCAN single point with band energies, 3 runs (72 atoms, 18 k-points): from 20 s (bands at 15 k-points) to 1.7 min (bands at 96 k-points) on 16 vCPUs (Intel Xeon), summing to 2.7 min.", "r²SCAN+SOC single point with band energies (72 atoms, 18 k-points, with a search for the band edges over many further k-points): 52 s on 16 vCPUs (Intel Xeon).", "Together these used 71 vCPU-minutes."]}}